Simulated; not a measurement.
{"formula": "Co3(PO4)2", "space_group": "P2_1/c", "property": "band gap and magnetic moments under pressure", "method": {"name": "r²SCAN+U (U = 2.3 eV on Co), from cells of slightly less and more volume with the shape and atoms relaxed, at 0 K", "program": "dft", "known_error": "In our tests of r²SCAN on nine mostly stiff crystals without moments, the gap's dE/d ln V was on average 1.0 eV from the measured one and its dE/dP 7 meV per GPa, though a soft crystal's error per GPa can be many times that, and those tests say nothing of a magnet's slopes."}, "notes": ["The remaining notes are on the crystal's structure and ground state.", "In our tests on oxides, the gap in r²SCAN with a U missed measured ones by 0.5 eV on average, and was about as often too wide as too narrow.", "r²SCAN+U can choose the wrong magnetic order, or give one to a crystal that really has none."], "caution": "The crystal's structure or ground state is in some doubt; see the notes after the results.", "structure": {"cell": {"a": 5.942, "b": 4.758, "c": 10.297, "beta": 91.35}, "sites": [["Co", "2a", 0, 0, 0], ["Co", "4e", 0.2636, 0.0166, 0.7253], ["P", "4e", 0.2428, 0.5718, 0.9034], ["O", "4e", 0.0302, 0.7237, 0.8403], ["O", "4e", 0.2251, 0.2509, 0.8974], ["O", "4e", 0.25, 0.6854, 0.043], ["O", "4e", 0.4354, 0.6833, 0.8204]], "relaxed_in": "r²SCAN+U (U = 2.3 eV on Co)", "starting_structure": "a calculated one from the Materials Project"}, "values": {"gap_slope_with_pressure_meV_per_GPa": -16.1, "gap_slope_with_log_volume_eV": 1.61, "least_direct_gap_slope_with_log_volume_eV": 1.31, "log_moment_slope_with_log_volume": 0.05, "hydrostatic_bulk_modulus_GPa": 99.8}, "measured": ["Measured: bulk modulus 75 GPa (farringtonite-type monoclinic, 300 K, high-pressure powder XRD)."], "ground_state": {"method": "r²SCAN+U", "program": "dft", "energy_above_hull_meV_per_atom": 5, "band_gap_eV": 3.35, "magnetic_order": "ferrimagnetic", "kind_of_order_is_decided_in_this_method": false}, "notes_on_the_results": {"notes": ["With 2% less and more volume (steps of 0.02 in ln V), and the shape and atoms relaxed, in the same magnetic order, the pressure changes by +2.07 and −1.92 GPa, which is a bulk modulus of 99.8 GPa. Each 1% of volume changes a by 0.38%, b by 0.26% and c by 0.35%, and the angles too.", "The r²SCAN+U gap changes by −34 meV when squeezed and by +31 meV when stretched, so dE/d ln V is 1.61 eV and dE/dP is −16.1 meV per GPa.", "The least direct gap changes by −27 meV when squeezed and by +26 meV when stretched, so its dE/d ln V is 1.31 eV and its dE/dP is −13.1 meV per GPa.", "The integral of the spin density's size, which is 0.68 μB per atom, changes by −0.09% when squeezed and by +0.09% when stretched, so d ln m/d ln V is 0.05. The net moment doesn't change.", "The remaining notes are on the crystal's structure and ground state.", "The crystal lies 5 meV per atom above another structure of this formula, a measured one (COD 1536087) in space group P2_1/c too but with its atoms arranged differently.", "The magnetic order is undecided, since the lowest states are too close to rank with confidence.", "The gap depends on the order: in r²SCAN+U and on the same k-points, another state, with opposed spins and no net moment, has a gap that is 0.09 eV wider."]}, "run_times": {"this_property": ["r²SCAN+U relaxation in a fixed cell, 7 runs (26 atoms, 128 k-points, spin-polarised): from 96 s (2 steps) to 5.3 min (6 steps) on 16 vCPUs (AMD EPYC), summing to 26 min.", "r²SCAN+U single point with band energies, 3 runs (26 atoms, 128 k-points, spin-polarised): from 58 s (bands at 27 k-points) to 81 s (bands at 45 k-points) on 16 vCPUs (AMD EPYC), summing to 3.5 min.", "Together these used 7.8 vCPU-hours."]}}